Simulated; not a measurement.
{"formula": "C12H18Cu4I4N4", "space_group": "P-1", "property": "one free layer's structure and bands, and the energy to peel it off the crystal", "method": {"name": "r²SCAN+rVV10, with HSE06 for the gap that is marked so", "program": "dft", "known_error": "In our tests its exfoliation energies lay within the wide scatter of measurements for three crystals and 35% under the one measurement for a fourth, the gaps of 11 monolayers were on average a fifth narrower than tunnelling spectra give on a substrate (which itself narrows them), and the ionisation energies of three dichalcogenides were within 0.15 eV of the usual values on a substrate, so that with the narrow gaps their affinities came out 0.4 to 0.6 eV too large, while wide-gap BN's ionisation energy was 1.5 eV too small. Those tests were all without HSE06."}, "notes": ["Here k is in the reciprocal vectors of the layer's cell.", "The layer's other figures leave out spin–orbit coupling.", "The shortest contact between the crystal's layers is H–H.", "The layer was relaxed with about 14 Å of vacuum between its images, keeping its symmetry, and wasn't tested for distortions or unstable vibrations. Its cell is converged to about 0.3% by its stress, with any steps made between relaxations in fixed cells.", "The space group and the ground state are the bulk crystal's, as are the sizes of the errors in the later notes, though their warnings about the method hold for the layer too.", "The remaining notes are on the crystal's structure and ground state.", "r²SCAN binds monovalent Cu in halides too weakly against divalent Cu and the metal, by 0.3 to 0.5 eV for each Cu atom in our tests against measurement. So it makes the real CuCl, CuBr and CuI unstable, and halides with less Cu too stable.", "r²SCAN+rVV10 puts Cu's and Ag's filled d levels too high, so such a compound's gap is typically 0.6 to 1.1 eV too narrow, and can close."], "caution": "Some of these results are doubtful; see the notes after them.", "values": {"exfoliation_energy_meV_per_Å2": 21.2, "exfoliation_energy_meV_per_atom": 38, "layer_band_gap_eV": 1.98, "layer_gap_is_direct": true, "layer_valence_top_at": "k = (0, 0.5)", "layer_conduction_bottom_at": "k = (0, 0.5)", "layer_band_gap_hse06_eV": 2.5, "layer_band_gap_with_spin_orbit_eV": 1.91, "layer_ionisation_energy_eV": 3.64, "layer_electron_affinity_eV": 1.65, "layer_magnetic_order": "none", "layer_thickness_between_outermost_nuclei_Å": 5.87, "layer_strain_when_freed_percent": {"least": -0.8, "greatest": 0.6}, "layer_spacing_in_the_crystal_Å": 6.41, "shortest_contact_between_layers_Å": 2.39}, "structure": {"free_layer": {"layer_group_in_its_standard_setting": "p-1", "cell": {"a": 4.188, "b": 18.153, "gamma": 90.78}, "columns": ["element", "x", "y", "height_Å"], "atoms": [["N", 0.127, 0.1633, -0.851], ["N", 0.4191, 0.2629, -0.478], ["N", 0.5808, 0.7371, 0.478], ["N", 0.873, 0.8367, 0.851], ["H", 0.2343, 0.149, -2.936], ["H", 0.6031, 0.2746, -2.463], ["H", 0.7498, 0.7487, -2.07], ["H", 0.9067, 0.8398, -1.912], ["H", 0.794, 0.0877, -1.538], ["H", 0.1423, 0.7624, -1.499], ["H", 0.2852, 0.0198, -0.892], ["H", 0.7614, 0.9518, -0.775], ["H", 0.2582, 0.8842, -0.127], ["H", 0.7418, 0.1158, 0.127], ["H", 0.2386, 0.0482, 0.775], ["H", 0.7148, 0.9801, 0.892], ["H", 0.8577, 0.2376, 1.499], ["H", 0.206, 0.9123, 1.538], ["H", 0.0933, 0.1602, 1.912], ["H", 0.2502, 0.2513, 2.07], ["H", 0.3969, 0.7254, 2.463], ["H", 0.7657, 0.851, 2.936], ["Cu", 0.9787, 0.5687, -1.205], ["Cu", 0.4894, 0.6324, -0.129], ["Cu", 0.5106, 0.3676, 0.129], ["Cu", 0.0213, 0.4313, 1.205], ["C", 0.2756, 0.1808, -2.041], ["C", 0.4549, 0.2425, -1.794], ["C", 0.9009, 0.7849, -1.466], ["C", 0.9209, 0.1, -0.609], ["C", 0.107, 0.0333, -0.134], ["C", 0.7802, 0.7858, -0.075], ["C", 0.2197, 0.2142, 0.075], ["C", 0.893, 0.9667, 0.134], ["C", 0.0791, 0.9, 0.609], ["C", 0.0991, 0.2151, 1.466], ["C", 0.5451, 0.7575, 1.794], ["C", 0.7244, 0.8192, 2.041], ["I", 0.4824, 0.6048, -2.653], ["I", 0.9841, 0.418, -1.376], ["I", 0.0159, 0.582, 1.376], ["I", 0.5176, 0.3952, 2.653]], "relaxed_in": "r²SCAN+rVV10"}, "bulk_crystal": {"cell": {"a": 4.169, "b": 10.231, "c": 12.201, "alpha": 108.78, "beta": 95.01, "gamma": 93.72}, "sites": [["N", "2i", 0.0584, 0.2316, 0.2132], ["N", "2i", 0.331, 0.095, 0.2851], ["H", "2i", 0.1305, 0.8987, 0.1619], ["H", "2i", 0.2123, 0.9303, 0.9298], ["H", "2i", 0.1695, 0.9573, 0.4275], ["H", "2i", 0.2385, 0.8754, 0.6076], ["H", "2i", 0.3145, 0.128, 0.5165], ["H", "2i", 0.2941, 0.64, 0.6132], ["H", "2i", 0.3467, 0.4426, 0.3867], ["H", "2i", 0.3706, 0.0492, 0.6917], ["H", "2i", 0.4128, 0.3409, 0.4786], ["Cu", "2i", 0.0223, 0.6111, 0.8442], ["Cu", "2i", 0.4961, 0.4516, 0.8468], ["C", "2i", 0.0342, 0.9043, 0.8546], ["C", "2i", 0.1331, 0.01, 0.1891], ["C", "2i", 0.2796, 0.2282, 0.2978], ["C", "2i", 0.3883, 0.0288, 0.4627], ["C", "2i", 0.4458, 0.3491, 0.3929], ["C", "2i", 0.4507, 0.9515, 0.6387], ["I", "2i", 0.0593, 0.6439, 0.2898], ["I", "2i", 0.4654, 0.3049, -0.0027]], "relaxed_in": "r²SCAN+rVV10", "starting_structure": "a measured one from the Crystallography Open Database"}}, "ground_state": {"method": "r²SCAN+rVV10", "program": "dft", "energy_above_hull_meV_per_atom": 170, "magnetic_order": "none"}, "notes_on_the_results": {"notes": ["Where the edges lie is less sure than the gap, since other valleys may come close.", "In HSE06, by the DFT code, at the same positions and without spin–orbit coupling, the layer's gap is 2.50 eV, direct or nearly so. The crystal's gap in HSE06 is 3.81 eV.", "In the DFT code's r²SCAN+rVV10, the layer's gap is 1.91 eV with spin–orbit coupling and 1.97 eV without."]}, "run_times": {"this_property": ["r²SCAN+rVV10 single point, 16 runs (42 atoms): from 10 s to 30 s (both of those: 60 k-points) on 16 vCPUs, summing to 5.5 min.", "r²SCAN+rVV10 relaxation in a fixed cell, 8 runs (42 atoms): from 50 s (12 k-points, cell with vacuum, 8 steps) to 1.9 min (12 k-points, cell with vacuum, 25 steps) on 16 vCPUs (AMD EPYC), summing to 9.9 min.", "r²SCAN+rVV10 single point with band energies, 4 runs (42 atoms, cell with vacuum): from 25 s (8 k-points, bands at 15 k-points) to 37 s (8 k-points, bands at 36 k-points) on 16 vCPUs (AMD EPYC), summing to 2.0 min.", "HSE06 single point with band energies, 2 runs (42 atoms): 35 s (20 k-points, bands at 2 k-points) and 36 s (4 k-points, bands at 3 k-points, cell with vacuum) on 32 vCPUs.", "r²SCAN+rVV10+SOC single point with band energies (42 atoms, 6 k-points, bands at 13 k-points, cell with vacuum): 56 s on 16 vCPUs (AMD EPYC).", "Together these used 5.5 vCPU-hours."]}}